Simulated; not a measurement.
{"formula": "SrFeIrP2", "space_group": "I-4m2", "property": "magnetic ground state among collinear orders", "method": {"name": "r²SCAN", "program": "dft", "known_error": "On metals of V to Ni other than oxides and halides in our tests, it told rightly whether a magnet has a net moment or is an antiferromagnet in 82 of 96, made strong magnets' net moments 14% too large on average, and gave moments to 13 of 22 that have no magnetic order. Its competing phases and elements may have used any of our builds. Put on one zero, their energies agreed within 0.13 meV per atom in nine of ten, but about one magnetic run in fifty ended in another state."}, "notes": ["The moments are spins alone, and a site's is that within a sphere whose radius is about 0.4 of its atom's shortest bond.", "The values with spin–orbit coupling rest on a further run, with no atom moved and the spins started along c. All the others leave it out.", "r²SCAN puts the magnetic metals Cr, Fe and Co too low in energy beside many of their compounds, so one that has been made can seem unstable, most of all where that element is among its competing phases.", "Plain r²SCAN's moments in the antiferromagnetic metals that we tested were about right where the measured ones are large, but 1 to 2 μB too high where those are about 2 μB or less. Plain r²SCAN also gives moments, small or large, to many metals that have no magnetic order."], "caution": "Some of these results are doubtful; see the notes after them.", "structure": {"cell": {"a": 3.95, "c": 11.642}, "sites": [["Sr", "2a", 0, 0, 0], ["Fe", "2c", 0, 0.5, 0.25], ["Ir", "2d", 0, 0.5, 0.75], ["P", "4e", 0, 0, 0.3527]], "relaxed_in": "r²SCAN", "starting_structure": "a calculated one from the Alexandria database"}, "values": {"magnetic_order": "antiferromagnetic", "kind_of_order_is_decided_in_this_method": true, "net_moment_μB_per_formula_unit": 0.0, "site_moments_μB": {"Fe": [2.19, -2.19]}, "with_spin_orbit": {"sizes_of_spin_moments_μB": {"Fe": 2.22}}, "without_it_on_the_same_k_points": {"sizes_of_spin_moments_μB": {"Fe": 2.2}}, "list_of_orders": [{"order": "the ground state's order (spins opposed in all of the Fe–Fe pairs at 3.95 Å)", "energy_meV_per_magnetic_atom": -74}, {"order": "spins opposed in half of the Fe–Fe pairs at 3.95 Å (1.6 μB on Fe)", "energy_meV_per_magnetic_atom": -36}, {"order": "no moments", "energy_meV_per_magnetic_atom": 0}]}, "ground_state": {"method": "r²SCAN", "program": "dft", "energy_above_hull_meV_per_atom": 74}, "notes_on_the_results": {"notes": ["By their coarse meshes of k-points, the list's energies can be several meV off.", "Spins are opposed in all of the Fe–Fe pairs at 3.95 Å and in none at 5.59 Å. The spins form alternating (110) layers, 2.8 Å apart.", "This is the lowest state found from 11 collinear starts. The list's distances and energies, per Fe, are from rougher runs with fewer k-points, on one structure close to the final one. With the two compared states relaxed and with the full k-points, this state lies 6.1 meV per Fe below the state without moments.", "In its magnetic order, a distortion strains the crystal by up to 0.5%, which is averaged out in the structure that is given."]}}